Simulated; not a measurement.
{"subject": "Segregation of H as an interstitial to the Σ5 (310)[001] symmetric tilt boundary of NiSi2 (fluorite)", "series": ["Guests as interstitials at the Σ5 (310)[001] symmetric tilt boundary of NiSi2 (fluorite), in which the guest changes", "H as an interstitial at the grain boundaries of NiSi2 (fluorite), in which the boundary changes"], "method": "Plane-wave PAW r²SCAN, at a cutoff of 510 eV, with no spin–orbit coupling, zero-point energy or entropy. The periodic cell has 168 sites and one guest for every 0.92 nm² of the boundary, 10.1 Å from its images. Its size is fixed, and its second boundary, whose atoms are held, is 12.3 Å away. The learned potential PET-MAD proposed forms at the boundary from 66 starts. r²SCAN relaxed 8 of those forms, mostly the likeliest to be lowest. The perfect crystal, in a cell of 96 sites, was searched likewise. The potential also started the guest on the host's sites, with that atom pushed into a hole or onto the face, and in further holes. Forms that DFT found lower from those are included. Throughout, the perfect crystal included, the guest is an added atom. It may prefer another sort of site, which isn't compared here. A guest beside a vacancy wasn't tried, and a large one may lie lower there. Relaxations ran to 0.015 eV/Å, looser than the program's default, on 4 k-points with a Gaussian smearing of 0.25 eV. Each energy is a single point on 28 k-points, at a smearing of 0.15 eV, with a search for lower electronic states, extrapolated to no smearing. In those the program solves a few k-points and interpolates to the rest, which isn't its default, and the search's trials take a coarser mesh. The other cells' meshes are about as dense. The other methods are such single points on r²SCAN's lowest structures, scaled to their own volume of NiSi2: PBEsol (480 eV, lengths × 1.0007) and RPBE (480 eV, lengths × 1.0174). Neighbours are an element's atoms up to 1.25 times as far as its nearest. A segregation energy is a form's energy less that of the guest's lowest form in the perfect crystal, so a negative one means that the boundary binds it. Whether the guest would dissolve or precipitate isn't tested.", "known_errors": "In our tests on 6 cases in conducting compounds, twice the area moved the lowest segregation energy by 0.03 eV on average (3% of the mean size, and at most 0.05 eV), and the change in the work of separation by 0.02 eV on average (2% of the mean size, and at most 0.03 eV). Harder searches on other potentials found a form over 0.05 eV lower, in the bulk or at the boundary, in 1 of 20 random cases, and on the faces in 1 of 20. The wider cells were of NiAl, RuAl and TiN, the searches were in those, ZrN and TaN, and neither had a silicide or an antisite. An added guest in a conducting compound has many forms. ", "lab_check": "Too few measurements could be compared to pass or fail our segregation energies in conducting compounds. Against the only one, a loosely measured free energy in NiAl, r²SCAN bound the guest too strongly, by 438% of the measured size.", "clean_boundary": {"method": "r²SCAN", "crystal": "fluorite", "sigma": 5, "disorientation_deg": 36.87, "energy_J_m2": 0.841, "excess_volume_A": 0.36, "roomiest_hole_radius_A": 2.58, "roomiest_hole_radius_in_the_bulk_A": 2.33, "repeat_in_coincidence_cells": 1, "found_by": "A search of 4,698 trials on interatomic potentials, ranked by the learned PET-MAD, varied the grains' slide, the boundary's number of atoms and its repeat, at the crystal's composition. r²SCAN relaxed the lowest candidates, and this is the lowest of those that ended soundly, or the simplest that ties with it."}, "in_the_perfect_crystal": [{"form": "interstitial", "r²SCAN": {"nearest_site_of_the_clean_cell_A": 2.07, "guest_to_neighbours_A": {"Si": [1.76]}, "guest_Voronoi_volume_A3": 9.3, "largest_move_of_the_host_A": 0.31, "guest_Bader_charge_e": -0.56}}, {"form": "interstitial", "r²SCAN": {"nearest_site_of_the_clean_cell_A": 1.39, "guest_to_neighbours_A": {"Ni": [1.57], "Si": [1.64, 1.64]}, "guest_Voronoi_volume_A3": 9.8, "largest_move_of_the_host_A": 0.25, "guest_Bader_charge_e": -0.72, "above_the_lowest_eV": 0.21}}], "at_the_boundary": [{"form": "interstitial, 0.3 Å from the plane", "such_places_per_nm2": 2.18, "r²SCAN": {"nearest_site_of_the_clean_cell_A": 1.25, "guest_to_neighbours_A": {"Ni": [1.57, 1.68], "Si": [1.79]}, "guest_Voronoi_volume_A3": 11.0, "largest_move_of_the_host_A": 0.54, "guest_Bader_charge_e": -0.32, "segregation_energy_eV": -1.26}}, {"form": "interstitial, 0.4 Å from the plane", "such_places_per_nm2": 2.18, "r²SCAN": {"nearest_site_of_the_clean_cell_A": 1.46, "guest_to_neighbours_A": {"Ni": [1.57, 1.66], "Si": [1.96]}, "guest_Voronoi_volume_A3": 9.8, "largest_move_of_the_host_A": 0.56, "guest_Bader_charge_e": -0.26, "segregation_energy_eV": -1.17}}, {"form": "interstitial, 1.2 Å from the plane", "such_places_per_nm2": 2.18, "r²SCAN": {"nearest_site_of_the_clean_cell_A": 2.13, "guest_to_neighbours_A": {"Si": [1.52]}, "guest_Voronoi_volume_A3": 13.2, "largest_move_of_the_host_A": 0.62, "guest_Bader_charge_e": -0.67, "segregation_energy_eV": -1.09}}, {"form": "interstitial, 0.8 Å from the plane", "such_places_per_nm2": 2.18, "r²SCAN": {"nearest_site_of_the_clean_cell_A": 1.77, "guest_to_neighbours_A": {"Ni": [1.47]}, "guest_Voronoi_volume_A3": 13.5, "largest_move_of_the_host_A": 0.39, "guest_Bader_charge_e": -0.15, "segregation_energy_eV": -1.06}}, {"form": "interstitial, 1.1 Å from the plane", "such_places_per_nm2": 2.18, "r²SCAN": {"nearest_site_of_the_clean_cell_A": 1.6, "guest_to_neighbours_A": {"Ni": [1.54], "Si": [1.73]}, "guest_Voronoi_volume_A3": 13.2, "largest_move_of_the_host_A": 0.12, "guest_Bader_charge_e": -0.42, "segregation_energy_eV": -1.05}}, {"form": "interstitial, on the plane", "such_places_per_nm2": 2.18, "r²SCAN": {"nearest_site_of_the_clean_cell_A": 1.44, "guest_to_neighbours_A": {"Ni": [1.52], "Si": [1.78]}, "guest_Voronoi_volume_A3": 10.8, "largest_move_of_the_host_A": 0.28, "guest_Bader_charge_e": -0.38, "segregation_energy_eV": -1.04}}], "lowest_form": {"segregation_energy_eV": {"r²SCAN": -1.26, "PBEsol": -1.05, "RPBE": -1.08}, "agreement": "The methods agree on the sign. In r²SCAN, PBEsol and RPBE the boundary binds the guest. They span 0.21 eV, or 17% of the largest."}, "cohesion": {"method": "The cell is parted at the weakest cut that was found for the clean boundary (others may be as weak) by 13 Å of vacuum, with a dipole correction, and relaxed. The change in the work of separation is the guest's energy on the faces less that in its lowest form at the boundary (Rice and Wang's measure), so a positive one strengthens it and a negative one embrittles it. This is ideal brittle parting, with no plasticity, and it matters only as far as the guest gathers there. r²SCAN relaxed 5 of the potential's forms on the faces.", "lab_check": "Too few measurements could be compared to pass or fail our changes to cohesion in conducting compounds. r²SCAN had the right sign for 0 of 2 guests that mechanical tests find to strengthen NiAl's boundaries, or for 2 of 2 with the guest left where the cut finds it. No other compound was checked.", "doubts": ["Some of these results are doubtful; see the notes after them."], "with_the_guest_in_its_lowest_form_on_or_just_under_either_face": {"form": "added, 0.1 Å beneath the outermost plane of a face that ends in Si, with an atom of Si pushed out of its site", "r²SCAN": {"site_without_the_guest": {"neighbours": "3 Si at a mean 2.38 Å and 1 Ni at a mean 2.59 Å"}, "guest_to_the_pushed_atom_A": 1.49, "guest_off_that_site_A": 1.96, "guest_to_neighbours_A": {"Si": [1.49]}, "largest_move_of_the_host_but_for_the_pushed_atom_A": 1.03, "guest_Bader_charge_e": -0.66, "change_in_work_function_eV": -0.08, "segregation_energy_eV": -2.38}, "change_in_work_of_separation_eV_per_guest": {"r²SCAN": -1.12, "PBEsol": -1.06, "RPBE": -1.0}, "at_this_coverage": {"r²SCAN": {"J_m2": -0.2, "percent_of_the_clean_work": -8.2}}, "agreement": "The methods agree on the sign. In r²SCAN, PBEsol and RPBE it lowers the work of separation of the boundary. They span 0.12 eV, or 11% of the largest."}, "with_the_guest_left_where_that_cut_finds_it": {"form": "added, 0.2 Å beneath the outermost plane of a face", "r²SCAN": {"guest_to_neighbours_A": {"Ni": [1.64], "Si": [1.65]}, "largest_move_of_the_host_A": 0.21, "guest_Bader_charge_e": -0.55, "change_in_work_function_eV": -0.01, "segregation_energy_eV": -2.11}, "change_in_work_of_separation_eV_per_guest": {"r²SCAN": -0.85, "PBEsol": -0.73, "RPBE": -0.74}, "at_this_coverage": {"r²SCAN": {"J_m2": -0.15, "percent_of_the_clean_work": -6.2}}, "agreement": "The methods agree on the sign. In r²SCAN, PBEsol and RPBE it lowers the work of this parting, which isn't the easiest. They span 0.12 eV, or 14% of the largest."}, "notes_on_the_results": {"doubts": ["Relaxed again without the guest, the host of the form that the cut leaves ends in another form, 0.23 eV below the clean parted cell in r²SCAN. The guest's energies there count from that host. If it takes that form only once the guest has gone, they're too high by as much.", "So its faces are metastable, and the value of a guest that disturbs them is unsure by up to about 0.9 eV."]}}, "structure": {"about": "The lowest form at the boundary, relaxed in r²SCAN, in Å, from the guest outwards. The boundary is normal to z.", "cell": [[5.386, 8.516, 0.0], [-5.386, 8.516, 0.0], [0.0, 0.0, 24.56]], "atoms": "H 0.00 0.00 0.00; Ni -1.56 -0.14 0.02; Ni 0.22 0.60 -1.55; Si 1.79 -0.10 0.02; Si -1.44 2.09 -0.62; Si -1.43 0.18 2.29; Si 1.33 0.15 2.38; Si -1.30 -1.10 -2.21; Si 1.53 2.34 -0.65; Si -1.49 -2.15 1.37; Si 1.44 -1.17 -2.39; Si 1.46 -2.26 1.44; Ni 2.66 1.70 1.31; Ni 2.66 -2.11 -0.60; Ni -2.83 1.70 1.30; Ni -2.83 -2.11 -0.61; Si -1.20 1.43 -3.23; Si 1.45 1.43 -3.28; Si -0.11 3.86 0.21; Si -4.02 -0.18 0.06; Ni -0.05 1.10 3.90; Ni 4.12 -0.19 0.08; Si -1.38 -3.64 -1.57; Si 1.42 -3.73 -1.55; Si 1.33 2.84 2.92; Ni 0.06 -2.84 -3.23; Si -1.44 2.83 2.92; Ni -0.05 -3.81 2.22; Ni 2.66 -1.48 3.31; Ni -2.77 -1.48 3.30; Si 4.03 2.07 -0.63; Si -3.92 2.31 -0.68; Si -0.10 -4.61 0.19; Si 4.01 0.17 2.33; Si 3.94 -2.17 1.40; Ni -2.59 3.10 -2.45; Si -4.09 0.17 2.41; Si -3.96 -1.15 -2.42; Ni -2.55 -0.27 -4.07; Si 4.12 -1.10 -2.22; Ni 2.78 3.10 -2.44; Ni 2.80 -0.28 -4.06; Si -1.38 -0.58 4.85; Si 1.27 -0.60 4.89; Ni -0.04 4.66 2.24; Si 1.38 4.78 -1.56; Si 1.28 -3.18 3.99; Si -1.39 -3.17 3.96; Si -1.34 4.86 -1.58; Si -3.92 1.45 -3.32; Si -1.24 -1.96 -4.90; Si 1.43 -1.96 -4.89; Ni 0.09 2.29 -4.98; Si 4.16 1.45 -3.28; Si -1.25 3.97 -4.10; Si 1.42 3.98 -4.10; Si -1.26 0.61 -5.80; Si 1.47 0.61 -5.79; Si 1.30 1.95 5.59; Si -1.40 1.95 5.58; Ni -0.07 -2.31 5.70; Si -1.25 -4.54 -4.09; Si 1.42 -4.54 -4.09; Si 4.01 -0.58 4.88; Si -4.12 -0.60 4.91; Si 1.30 -5.66 2.92; Si -1.41 -5.66 2.94; Si 1.43 6.21 1.44; Ni 0.06 5.67 -3.25; Ni 2.64 3.63 4.79; Si -3.94 -1.96 -4.89; Ni -2.75 3.62 4.78; Ni 0.12 -1.09 -6.57; Si 4.13 -1.96 -4.90; Si 1.27 5.33 4.00; Si -1.38 5.32 3.97; Si -3.90 0.61 -5.79; Ni 2.64 0.27 6.54; Ni -2.73 0.27 6.54; Si 4.12 0.61 -5.79; Si 3.97 1.96 5.61; Si -4.08 1.95 5.61; Ni -2.60 -3.66 -5.74; Ni 2.77 -3.66 -5.74; Si -1.26 3.17 -6.66; Si 1.45 3.16 -6.66; Si 1.29 -1.44 7.38; Si -1.40 -1.44 7.39; Si 1.30 -4.00 6.48; Si -1.43 -4.00 6.49; Ni -0.06 2.81 7.26; Ni 0.09 -6.20 -5.01; Si -1.23 -2.79 -7.38; Si 1.30 4.51 6.49; Si -1.43 4.51 6.49; Ni 0.18 -7.87 -1.68; Si 1.42 -2.80 -7.42; Ni -2.60 1.51 -7.50; Ni 2.79 1.50 -7.50; Si 1.29 1.14 8.19; Si -1.23 -0.20 -8.28; Ni -0.05 -7.39 3.95; Si -1.38 1.13 8.19; Si 1.43 -0.20 -8.31; Ni -0.07 6.21 5.72; Si 3.98 -1.44 7.39; Si -4.09 -1.44 7.39; Si -1.25 -5.34 -6.69; Si 1.44 -5.35 -6.68; Ni -0.02 -0.57 9.05; Ni 2.60 -3.12 8.20; Si 4.00 1.14 8.19; Si -3.96 -0.20 -8.31; Ni -2.78 -3.12 8.21; Si -4.10 1.14 8.19; Ni -0.06 -5.71 7.28; Ni 0.10 4.01 -8.34; Si 4.16 -0.20 -8.28; Si -1.23 5.73 -7.37; Si 1.42 5.72 -7.41; Ni 0.10 -4.50 -8.36; Ni -2.59 -1.90 -8.98; Ni 2.80 -1.90 -8.98; Si -1.28 2.29 -9.37; Si 1.48 2.30 -9.36; Si -1.42 3.67 8.96; Si 1.27 3.66 8.99; Ni 0.11 7.44 -6.56; Ni 0.09 0.47 -10.05; Si -1.40 -2.27 9.88; Si -1.42 -4.85 8.97; Si 1.27 -4.85 9.00; Ni 2.63 2.01 9.84; Si -3.90 2.30 -9.36; Ni -2.75 2.01 9.84; Si 1.33 -2.30 10.08; Si -1.28 -3.55 -9.86; Si 1.45 -3.57 -9.97; Si 1.41 0.23 10.72; Si -1.37 0.33 10.74; Si -1.41 -1.07 -10.84; Si 1.50 -1.21 -10.90; Si -1.28 4.96 -9.86; Si 1.45 4.95 -9.97; Si -1.28 -6.23 -9.37; Ni -0.13 -4.05 10.59; Si -3.98 0.23 10.72; Si 4.01 0.33 10.74; Ni -0.13 4.47 10.59; Si 3.97 -1.07 -10.84; Si -3.88 -1.21 -10.90; Si -1.40 6.25 9.88; Ni -2.54 3.48 -11.02; Ni 2.85 3.48 -11.02; Si 1.33 6.21 10.08; Si -1.46 2.83 11.59; Ni -2.54 -1.34 11.68; Ni -0.02 7.95 9.05; Ni 2.84 -1.34 11.68; Si 0.15 1.25 -12.09; Si 1.42 3.09 11.68; Ni 1.26 -3.16 -12.18; Si -1.23 -3.19 -12.20; Ni 0.09 -8.05 -10.05; Si 1.42 -5.43 11.68; Si -1.46 -5.69 11.59; Ni 1.26 5.35 -12.18; Si -1.23 5.33 -12.20; Si 0.15 -7.27 -12.09"}, "run_times": ["relaxations with the learned potential PET-MAD, which propose the guest's sites, 4 runs (96 to 168 atoms): 233 to 598 s each on 16 vCPUs (AMD EPYC).", "r²SCAN relaxation, 19 runs (96 to 169 atoms): 94 to 548 s each on 8 vCPUs (AMD EPYC, Intel Xeon).", "r²SCAN single point, with a search for lower electronic states, in the DFT code, 3 runs (96 to 97 atoms): 389 to 502 s each on 8 vCPUs (AMD EPYC).", "PBEsol stresses of the perfect crystal, for its lattice, in the DFT code (3 atoms): 6 s on 16 vCPUs (AMD EPYC).", "PBEsol single point, with a search for lower electronic states, in the DFT code, 2 runs (96 to 97 atoms): 231 to 288 s each on 8 vCPUs (AMD EPYC).", "RPBE stresses of the perfect crystal, for its lattice, in the DFT code (3 atoms): 6 s on 16 vCPUs (AMD EPYC).", "RPBE single point, with a search for lower electronic states, in the DFT code, 2 runs (96 to 97 atoms): 248 to 277 s each on 8 vCPUs (AMD EPYC).", "r²SCAN single point, with a search for lower electronic states, in the DFT code, 2 runs (168 to 169 atoms): 794 to 1,102 s each on 16 vCPUs (AMD EPYC).", "r²SCAN single point, with a search for lower electronic states, in the DFT code, 8 runs (168 to 169 atoms): 33 to 56 s each on one H200.", "r²SCAN single point, with a search for lower electronic states, in the DFT code (169 atoms): 36 s on one H100.", "PBEsol single point, with a search for lower electronic states, in the DFT code, 5 runs (168 to 169 atoms): 21 to 34 s each on one H200.", "RPBE single point, with a search for lower electronic states, in the DFT code, 2 runs (169 atoms): 24 to 34 s each on one H100.", "RPBE single point, with a search for lower electronic states, in the DFT code, 4 runs (168 to 169 atoms): 29 to 38 s each on one H200.", "r²SCAN relaxation, 7 runs (168 to 169 atoms): 13 to 18 s each on one H200.", "r²SCAN relaxation, 3 runs (168 to 169 atoms): 13 to 15 s each on one H100.", "PBEsol single point, with a search for lower electronic states, in the DFT code (169 atoms): 37 s on one H100."]}